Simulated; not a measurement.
{"material": "amorphous Ge₄₁S₅₉", "family": "infrared chalcogenide glasses", "design": {"base": "S", "second": "Ge", "second_percent": 41, "third": null, "third_percent": 0, "fourth": null, "fourth_percent": 0}, "nominal_atomic_percent": {"Ge": 41.0, "S": 59.0}, "method": "One cell of this glass, which learned potentials quenched from the melt and DFT then relaxed. One cell's values scatter about the glass's. The melts were cooled under a load, which was chosen to bring six trial glasses near their measured densities. So fast a quench leaves more disorder than a real glass has, and the composition may really crystallise or unmix. VASP then calculated the cells in r²SCAN+rVV10 at one k-point, without spin. A learned potential proposes how the ions follow a strain or a field, and directions in which it slides are pinned. That can leave one cell's modulus a fifth too high. The moduli are Voigt's averages, an upper bound. Neighbours are counted within 0.4 Å of the sum of their covalent radii but not across four-membered rings, and their means are over the atoms. The mean bond length averages each kind of bond's median. The formation energy is from the elements' crystals and molecules, with no correction. The electrons' responses are plain r²SCAN's. The spectrum is of independent electrons on a finer mesh, with the empty bands raised by HSE06's shift. Tauc's line is fitted where α is 100,000 to 400,000 per cm. The index is at 1550 nm, from that spectrum alone. The index leaves out the defects' absorption, below the Tauc gap or under 0.25 eV in r²SCAN. A nearly gapless cell's index can be a fifth from the others'.", "check_against_measurements": {"summary": "Against measurements on chalcogenide films and glasses, this method's mean error, and its root-mean-square error in a change, were: density 3% low and 4% (32 cases, and 1 with no value); Young's modulus 14% low and 20% (32 cases); index 7% high and 11% (18 cases); dielectric constant κ 4% high and 24% (8 cases, and 2 with no value); Tauc gap 22% low and 29% (27 cases). Over amorphous materials of all sorts, they were 1% high and 2% for 50 bond lengths, and 1% high and 13% for 53 coordination numbers. Between like materials the Tauc gap did no better than predicting no change. There were too few cases to judge dielectric constant κ. No formation energy or thermal conductivity was compared.", "properties": {"density": {"bar": "met", "least_change_taken_as_resolved": "10%"}, "Young's modulus": {"bar": "missed, with an error in a change of 20%, against a bar of 13% and 44% for predicting no change", "least_change_taken_as_resolved": "22%"}, "refractive index": {"bar": "missed, with an error in a change of 11%, against a bar of 3.5% and 22% for predicting no change", "least_change_taken_as_resolved": "13%"}, "mean bond length": {"bar": "missed, with an error in a change of 2.7% among films, against a bar of 2% and 22% for predicting no change", "least_change_taken_as_resolved": "4%"}, "mean coordination number": {"bar": "missed, with an error in a change of 13% (15% among films), against a bar of 10% and 69% for predicting no change", "least_change_taken_as_resolved": "17%"}}, "failed": {"Tauc gap, between like materials": "an error in a change of 29%, against a bar of 9% and 24% for predicting no change"}}, "atoms_in_the_cell": {"Ge": 41, "S": 59}, "density_g_per_cm3": 3.183, "youngs_modulus_gpa": 21.794, "mean_coordination": 2.8, "mean_bond_length_angstrom": 2.282, "formation_energy_ev_per_atom": -0.247, "static_dielectric_constant": 10.725, "refractive_index": 2.468, "tauc_gap_ev": 1.613, "bulk_modulus_gpa": 16.081, "shear_modulus_gpa": 8.553, "electronic_dielectric_constant": 5.94, "hse06_gap_between_levels_at_gamma_ev": 1.954, "failures": [], "structure_from_the_learned_potential": {"cubic_cell_side_angstrom": 13.619, "positions_angstrom": {"Ge": [[12.374, 3.181, 7.633], [7.926, 6.514, 7.016], [12.623, 9.521, 11.716], [12.081, 2.185, 3.162], [1.156, 11.482, 11.301], [0.794, 5.663, 10.494], [5.312, 6.387, 4.908], [8.737, 5.811, 13.302], [0.215, 1.614, 10.118], [12.788, 10.716, 2.649], [4.513, 1.025, 3.9], [9.832, 11.872, 3.925], [1.375, 2.694, 5.02], [10.747, 5.209, 2.434], [0.075, 7.689, 9.135], [2.805, 2.927, 11.378], [8.113, 13.477, 6.845], [1.429, 9.687, 8.413], [3.146, 2.66, 0.831], [7.55, 3.193, 8.134], [1.745, 5.977, 7.081], [9.198, 13.04, 10.718], [8.727, 3.166, 11.358], [5.618, 11.705, 6.005], [1.572, 8.257, 4.09], [8.54, 9.94, 6.477], [8.048, 1.971, 2.82], [3.193, 9.384, 5.511], [1.179, 13.508, 3.068], [12.15, 6.682, 13.358], [4.659, 5.061, 7.066], [6.003, 8.247, 12.94], [8.126, 13.587, 4.393], [8.493, 0.202, 0.914], [12.165, 9.689, 6.046], [13.47, 0.753, 12.556], [2.74, 4.678, 2.552], [9.282, 3.542, 5.052], [4.316, 7.555, 1.679], [8.722, 10.419, 0.702], [6.896, 11.498, 11.981]], "S": [[1.17, 0.505, 5.213], [6.407, 9.905, 7.053], [5.824, 2.041, 2.327], [3.212, 8.539, 7.573], [9.062, 9.765, 4.277], [9.197, 4.706, 7.6], [2.431, 1.632, 9.649], [9.002, 6.445, 1.791], [11.549, 8.862, 13.539], [1.2, 2.784, 13.039], [10.978, 1.749, 5.022], [0.407, 10.81, 6.807], [2.935, 5.03, 10.544], [9.405, 0.897, 12.591], [6.077, 8.913, 1.464], [3.431, 11.576, 5.739], [10.793, 5.256, 4.614], [9.344, 8.161, 7.567], [6.822, 13.136, 10.609], [13.002, 8.658, 3.984], [7.594, 6.469, 4.826], [6.393, 12.172, 3.963], [3.078, 0.533, 1.963], [1.194, 9.392, 12.09], [10.878, 3.133, 1.543], [2.18, 8.175, 1.921], [7.891, 7.476, 12.053], [1.099, 3.546, 7.018], [10.698, 5.414, 12.269], [4.515, 2.37, 12.666], [3.435, 3.276, 4.363], [6.711, 3.265, 10.149], [4.952, 8.601, 4.369], [12.633, 6.182, 1.833], [12.752, 0.986, 8.293], [6.852, 12.141, 0.578], [9.035, 1.468, 8.064], [1.412, 11.35, 2.91], [7.639, 3.921, 13.274], [5.948, 13.401, 7.378], [5.023, 5.63, 2.668], [11.784, 8.234, 10.104], [13.017, 3.92, 10.033], [6.098, 6.473, 8.234], [0.167, 3.607, 3.411], [9.051, 10.833, 11.949], [0.592, 6.276, 12.641], [11.965, 11.861, 4.637], [5.385, 9.923, 11.585], [4.257, 6.899, 13.127], [1.953, 6.177, 4.769], [12.511, 11.643, 11.049], [13.148, 6.955, 7.139], [1.805, 13.082, 12.615], [12.915, 0.438, 2.015], [6.062, 3.233, 6.522], [10.121, 12.168, 1.577], [9.463, 11.738, 7.468], [2.38, 11.444, 9.459]]}}, "structure_relaxed_by_dft": {"cubic_cell_side_angstrom": 13.644, "positions_angstrom": {"Ge": [[12.425, 3.224, 7.592], [7.934, 6.513, 7.026], [12.63, 9.54, 11.76], [12.107, 2.173, 3.165], [1.133, 11.535, 11.33], [0.804, 5.717, 10.458], [5.298, 6.383, 4.951], [8.773, 5.833, 13.359], [0.21, 1.678, 10.133], [12.796, 10.728, 2.648], [4.536, 0.999, 3.908], [9.853, 11.895, 3.927], [1.372, 2.667, 5.015], [10.792, 5.214, 2.459], [0.056, 7.746, 9.135], [2.825, 2.978, 11.402], [8.126, 13.47, 6.857], [1.43, 9.721, 8.418], [3.169, 2.671, 0.859], [7.568, 3.165, 8.144], [1.711, 6.0, 7.132], [9.253, 13.086, 10.728], [8.742, 3.17, 11.426], [5.627, 11.687, 5.978], [1.535, 8.261, 4.106], [8.555, 9.927, 6.443], [8.052, 2.024, 2.838], [3.158, 9.405, 5.51], [1.186, 13.496, 3.069], [12.177, 6.686, 13.371], [4.661, 5.027, 7.126], [6.036, 8.259, 13.006], [8.158, 13.637, 4.412], [8.497, 0.218, 0.937], [12.174, 9.671, 6.064], [13.503, 0.841, 12.576], [2.752, 4.703, 2.58], [9.315, 3.587, 5.084], [4.346, 7.601, 1.76], [8.722, 10.459, 0.704], [6.933, 11.53, 11.988]], "S": [[1.161, 0.474, 5.217], [6.419, 9.871, 7.013], [5.827, 2.073, 2.316], [3.197, 8.527, 7.569], [9.075, 9.773, 4.241], [9.215, 4.691, 7.593], [2.445, 1.707, 9.653], [9.058, 6.483, 1.817], [11.554, 8.868, 13.589], [1.211, 2.835, 13.05], [11.001, 1.741, 5.025], [0.438, 10.801, 6.755], [2.956, 5.087, 10.555], [9.429, 0.939, 12.646], [6.144, 8.916, 1.508], [3.43, 11.599, 5.735], [10.85, 5.298, 4.645], [9.356, 8.168, 7.573], [6.863, 13.168, 10.607], [12.986, 8.639, 3.975], [7.591, 6.481, 4.838], [6.434, 12.176, 3.953], [3.095, 0.492, 1.993], [1.184, 9.442, 12.126], [10.891, 3.135, 1.549], [2.18, 8.161, 1.937], [7.93, 7.505, 12.104], [1.145, 3.51, 7.029], [10.717, 5.394, 12.306], [4.536, 2.425, 12.697], [3.435, 3.258, 4.354], [6.745, 3.276, 10.176], [4.917, 8.595, 4.359], [12.69, 6.154, 1.815], [12.707, 1.023, 8.355], [6.843, 12.187, 0.546], [9.054, 1.429, 8.096], [1.415, 11.337, 2.883], [7.633, 3.963, 13.337], [5.96, 13.364, 7.381], [5.046, 5.633, 2.698], [11.789, 8.243, 10.153], [13.025, 3.985, 10.005], [6.119, 6.457, 8.267], [0.168, 3.595, 3.404], [9.098, 10.874, 11.966], [0.587, 6.303, 12.622], [11.975, 11.862, 4.658], [5.421, 9.94, 11.635], [4.28, 6.922, 13.217], [1.938, 6.185, 4.797], [12.51, 11.657, 11.059], [13.125, 7.007, 7.132], [1.806, 13.135, 12.636], [12.94, 0.415, 2.016], [6.064, 3.188, 6.543], [10.14, 12.179, 1.582], [9.518, 11.723, 7.404], [2.362, 11.476, 9.478]]}}, "run_times": ["melt and quench on a learned NEP in LAMMPS, and an anneal on PET-MAD-S 1.6, 6 runs (100 atoms): 898 to 923 s each on 4 vCPUs (AMD EPYC).", "r²SCAN+rVV10 relaxation in VASP, 6 runs (100 atoms): 330 to 1,461 s each on 16 vCPUs (AMD EPYC, Intel Xeon).", "r²SCAN response to a field in VASP, 4 runs (100 atoms): 911 to 4,341 s each on 16 vCPUs (AMD EPYC, Intel Xeon).", "r²SCAN+rVV10 force constants in VASP, 4 runs (100 atoms): 446 to 691 s each on 16 vCPUs (AMD EPYC, Intel Xeon).", "r²SCAN+rVV10 elastic constants in VASP, 6 runs (100 atoms): 652 to 1,124 s each on 16 vCPUs (AMD EPYC, Intel Xeon).", "HSE06 levels in VASP, 4 runs (100 atoms): 106 to 166 s each on 16 vCPUs (AMD EPYC, Intel Xeon).", "r²SCAN optical spectrum in VASP, 4 runs (100 atoms): 377 to 471 s each on 16 vCPUs (Intel Xeon)."]}